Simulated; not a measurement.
{"formula": "SrBrF", "space_group": "P4/nmm", "property": "Seebeck coefficient against doping and temperature", "of": {"carriers": "electrons"}, "method": {"name": "Boltzmann equation at a constant relaxation time, on HSE06's bands with spin–orbit coupling, as our own script fitted them to its levels and r²SCAN's", "program": "The DFT code and BoltzTraP2 26.3.1", "known_error": "In our only tests with gaps over 1 eV in r²SCAN, on three oxides and TiCoSb, whose gaps reach 2.2 eV, it fell short of all 14 measured coefficients, typically by a third."}, "notes": ["BoltzTraP2 interpolated the bands from 78 k-points that symmetry leaves distinct, and misses further points near the edges by about 1 meV.", "Each mass is that of one parabolic band with as many electrons and the same conductivity or Seebeck coefficient.", "The values without an axis are for grains of all orientations side by side.", "While one sign of carrier conducts, the coefficient depends on how the relaxation time changes with energy, and not on its length. The second set of values has scattering in proportion to the density of states, which in doped crystals missed measurements by more, nearly always falling short, and sometimes had the wrong sign.", "The highest power factor is sought among the dopings of 10¹⁷ to 10²¹ per cm³ that give the coefficient the carriers' own sign, and leave the Fermi level within 0.5 eV of the gap.", "Doping only moves the Fermi level in the static crystal's bands, which is crude at 10²¹ per cm³. Phonon drag and polarons are left out, and whether the crystal can be so doped or so heated isn't calculated.", "The remaining notes are on the crystal's structure and ground state.", "The gap of a halide in r²SCAN is typically 25 to 35% too narrow, by our tests."], "caution": "Some of these results are doubtful; see the notes after them.", "structure": {"origin_choice": 2, "cell": {"a": 4.218, "c": 7.408}, "sites": [["Sr", "2c", 0.25, 0.25, 0.1836], ["Br", "2c", 0.25, 0.25, 0.65], ["F", "2a", 0.75, 0.25, 0]], "relaxed_in": "r²SCAN", "starting_structure": "a calculated one from the Materials Project"}, "values": {"net_doping_per_cm3": [1e+18, 1e+19, 1e+20, 1e+21], "seebeck_coefficient_microvolt_per_K": {"300 K": [-412, -230, -90, null], "600 K": [-526, -331, -154, null], "900 K": [-584, -387, -200, -62]}, "seebeck_coefficient_with_scattering_by_density_of_states_microvolt_per_K": {"300 K": [-309, -141, -58, null], "600 K": [-442, -253, -107, null], "900 K": [-513, -318, -147, -29]}, "seebeck_coefficient_by_axis_microvolt_per_K": {"a": {"300 K": [-416, -234, -91, null], "600 K": [-528, -333, -154, null], "900 K": [-584, -387, -199, -62]}, "c": {"300 K": [-400, -220, -89, null], "600 K": [-520, -326, -154, null], "900 K": [-582, -386, -201, -62]}}, "conductivity_over_relaxation_time_1e18_per_ohm_m_s": {"300 K": [0.071, 0.69, 6.5, null], "600 K": [0.066, 0.66, 6.4, null], "900 K": [0.064, 0.63, 6.2, 53]}, "conductivity_over_relaxation_time_by_axis_1e18_per_ohm_m_s": {"a": {"300 K": [0.077, 0.76, 7.3, null], "600 K": [0.074, 0.73, 7.2, null], "900 K": [0.071, 0.71, 7.0, 59]}, "c": {"300 K": [0.059, 0.56, 4.8, null], "600 K": [0.051, 0.5, 4.8, null], "900 K": [0.048, 0.48, 4.7, 42]}}, "fermi_level_above_the_conduction_band_bottom_eV": {"300 K": [-0.05, 0.02, 0.13, null], "600 K": [-0.17, -0.04, 0.11, null], "900 K": [-0.31, -0.13, 0.08, 0.5]}, "conductivity_mass_in_electron_masses": {"300 K": [0.4, 0.41, 0.43, null], "600 K": [0.43, 0.43, 0.44, null], "900 K": [0.44, 0.44, 0.45, 0.53]}, "seebeck_mass_in_electron_masses": {"300 K": [0.53, 0.58, 0.69, null], "600 K": [0.64, 0.65, 0.69, null], "900 K": [0.67, 0.67, 0.69, 0.71]}, "highest_power_factor_over_relaxation_time_1e10_W_per_m_K2_s": {"300 K": 5.4, "600 K": 15, "900 K": 27}, "doping_at_that_power_factor_per_cm3": {"300 K": 7e+19, "600 K": 1e+20, "900 K": 2e+20}, "seebeck_coefficient_at_that_power_factor_microvolt_per_K": {"300 K": -112, "600 K": -132, "900 K": -137}, "gap_of_these_bands_eV": 6.28}, "ground_state": {"method": "r²SCAN", "program": "dft", "energy_above_hull_meV_per_atom": 0, "magnetic_order": "none"}, "notes_on_the_results": {"notes": ["The bands are r²SCAN's, corrected by a fit to HSE06's own levels at 51 k-points. Near the edges the fit misses a point that is left out of it by about 6 meV, on average.", "The bands have a gap of 6.28 eV, against a gap of 5.69 eV in r²SCAN with spin–orbit coupling.", "Within 0.3 eV of their bottom, the conduction bands have minima at Γ (one valley) and at Γ (one valley, 0.05 eV higher).", "A null Seebeck coefficient at one doping is where the Fermi level would lie over 0.5 eV beyond the gap, which wasn't calculated."]}, "run_times": {"this_property": ["r²SCAN+SOC single point with band energies, 3 runs (6 atoms, 64 k-points): from 9 s (bands at 12 k-points) to 17 s (bands at 40 k-points) on 4 vCPUs (AMD EPYC), summing to 37 s.", "r²SCAN+SOC single point with band energies (6 atoms, 64 k-points, bands at 43 k-points): 11 s on 16 vCPUs (AMD EPYC).", "Gaussian-process model of a hybrid's correction to the bands, 3 runs: 1 to 2 s each on 4 vCPUs, summing to 4 s.", "HSE06+SOC single point with band energies, 2 runs (6 atoms, 75 k-points, light settings): 40 s (bands at 22 k-points) and 45 s (bands at 17 k-points) on 16 vCPUs (AMD EPYC).", "BoltzTraP2, band interpolation and Boltzmann transport (6 atoms, 8 bands, 78 irreducible k-points): 5 s on 4 vCPUs (Intel Xeon).", "BoltzTraP2, band interpolation and search for valleys (6 atoms, 8 bands, 78 irreducible k-points): 3 s on 4 vCPUs (AMD EPYC).", "Together these used 29 vCPU-minutes."]}}